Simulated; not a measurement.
{"property": "capture of carriers at a defect's level", "host": "zinc-blende BAs", "formula": "BAs", "space_group": "F-43m", "defect": "Cu on a site of B", "symbol": "Cu_B", "level": "(-1/-2)", "series": ["Capture at the levels of Cu_B in zinc-blende BAs", "Capture at the (-1/-2) level of Cu_B in zinc-blende BAs, alone and with a neighbouring defect", "Capture at the (-1/-2) level of defects on a site of B in zinc-blende BAs", "Capture at the (-1/-2) level of Cu on a cation's site, in several hosts"], "method": "Every value is calculated by DFT, and not measured, in our plane-wave PAW DFT code. Each is under its method's name: the screened hybrid HSE06; DD-r²SCAN, which is r²SCAN with a share of 1/ε∞ = 0.107 of unscreened exact exchange; the middle-range hybrid HISS; or plain r²SCAN, whose gap is too narrow. The cell has 216 sites, on r²SCAN's lattice, with a shifted 2×2×2 k-mesh and smooth cutoffs centred on 360 eV (HSE06 and HISS) and 450 eV (DD-r²SCAN and r²SCAN). The defect's runs and the band edges take large frozen cores for As. Each charge's start came from a search of many sites, shapes and spins in r²SCAN and HSE06. HSE06 relaxed those starts. To find two states that a downhill path joins, one charge's structure is then given the other charge and relaxed. Each method relaxed both states at those spins, and followed each along the line through the minima, with closed shells kept unpolarised. Lower electronic states were searched for at both minima's structures, and not at the other points. The points take a looser SCF tolerance than the default, which moved a test's energy by under 0.2 meV. Where the carrier leaves its orbital on the defect, the difference of the two curves is extended as a straight line. Levels have Kumagai and Oba's correction (Phys. Rev. B 89, 195205), and count from that method's own band edges. The ions beyond the cell are added, as a second vibration that a point charge displaces, to the relaxation energies, Huang–Rhys factors, light, barriers and cross-sections. Cross-sections follow Alkauskas, Yan and Van de Walle (Phys. Rev. B 90, 075202), on each method's anharmonic curves. All take HSE06's electron–phonon coupling with the bands within 26 meV of the edge, uncorrected for the cell's charge, and a point charge's Sommerfeld factor at HSE06's harmonic mean mass. That analysis is by our own code. There is no spin–orbit coupling, dispersion term, vibrational entropy or narrowing of the gap by vibrations.", "lab_check": {"result": "This kind missed most of the marks that were set before it was compared with measurements. Only its levels passed. The figures are HSE06's, mostly for Si, Ge and GaN, and no gate oxide or silicon nitride was checked.", "levels": "Passed in HSE06 and DD-r²SCAN, and missed in the other two. 55 of 57 were found, and missed by 0.13 eV on average (10% of the gap), and by up to 0.67. DD-r²SCAN's missed by 0.13, HISS's by 0.18 and r²SCAN's by 0.28. Differences within a host missed by 0.14 eV, which is 90% of their mean size, though those over 0.2 eV had the right sign in 93% of pairs. The only three in oxides (Ga₂O₃ and ZnO) were all about 0.4 eV too shallow (34 to 71% of their depth). HSE06's gaps of GaN and AlN are 8% too narrow, and the other hybrids' 5 to 16% too wide. Oxides' gaps may be further off.", "relaxation_energies": "Missed. 20 were too large by 0.17 eV on average (53% of the measured mean), as an offset and not a factor, and the other hybrids' were larger still. In GaN about 0.07 eV of that comes from how the measured ones are defined. Changes within a host were good to 28%, and those over 0.1 eV had the right sign in 96% of pairs. Ten phonon energies were 37% too low, largely as they leave out the ions beyond the cell.", "light": "Missed. All 16 energies were too low, by 0.45 eV on average (17%; DD-r²SCAN's missed by 12% and HISS's by 11%) and by up to 1.3 in ZnO, though changes over 0.2 eV within a host all had the right sign. Ten widths in GaN were within 11% on average, but their order was unreliable.", "cross_sections": "Missed badly. 30 of 44 got a value. The 16 that release under three times their relaxation energy were off by a median factor of 10, and by up to 10⁵. The other 14 were off by a median factor of about 6,000, and by up to 10¹⁰ or more, nearly all too low, as were all 7 at attractive centres.", "barriers": "Missed. The cross-sections' own had a value for only 11, which missed by 0.02 eV on average, or as much as their size. Of the 16 classical barriers on the curves, 8 were under 0.1 eV, and the rest were 0.12 to 2.3 eV. So a high barrier or a small cross-section here doesn't show that the real capture is slow."}, "known_error": "A random sample, of 69 levels of 25 defects, was repeated in HSE06 in a cell about twice as large, at one k-point. In gaps over 2 eV the levels moved by 0.3% of the gap on average, the relaxation energies by 1.5% of their mean and the barriers by 5% of theirs. In narrower gaps those were 1.3%, 7% and 27%, the last mostly in a few cases. Cross-sections typically moved under twofold, but at worst by over 10⁵ (in Ge). By the later, fuller set of those repeats, about one in nine distances between the minima, and one in seven Huang–Rhys factors, moved by 10% or more. Searching 26 crossings in all coordinates changed their barriers by about 20% of their mean, and lowered 5 by over 0.1 eV. In a small cell, VASP's HSE06 repeated 172 sums of the two relaxation energies to 0.3% of their mean in the wider gaps, and to 0.5% in the narrower. In one more it ended in another electronic state, and was 55% higher. A barrier that rests on an extended curve is rough. Searching 47 defects again, with three times the random moves, found a state that was over 0.1 eV lower at 5 of their 154 stable charges (3%), all in oxides.", "definitions": "Q is the mass-weighted distance along the straight line from the higher charge's minimum (x = 0) to the lower's (x = 1). A charge's relaxation energy is its energy at the other's structure above its own minimum. Its phonon energy is from the cell's curvature along Q about that minimum, and its Huang–Rhys factor counts the phonons in its relaxation. A barrier on the curves is the least classical energy at which the two states meet, with the carrier at its band's edge. Tunnelling or a crossing off the line can make a real activation energy far lower, and a repulsive centre's field adds to it. Marcus's is (released − λ)²/4λ, for the mean relaxation energy λ, where the two are within twofold. A capture is inverted if it releases more than the final charge's relaxation energy. Light's energies are vertical ones, between the level and that band's edge. They're given where they lie in the gap and both charges keep the carrier on the defect, and don't show that it glows. A width is at half height, for a Gaussian. It takes one vibration along the line for all those in the cell, and so is narrower than they would give wherever soft and stiff ones both take part. A cross-section is for direct capture by many phonons alone, into one final structure, and is the coefficient over √(3kT/m), with the density-of-states mass. It leaves out capture through excited or hydrogen-like states, other vibrations, Auger capture and light, so a real one can be far larger. The carrier is taken to be in its band, though many oxides trap holes by themselves. A host's atom between the sites, with an empty site beside it, has sometimes just swung aside by about 1 Å, with its bonds whole. A small v is a vacancy.", "band_gap_eV": {"HSE06": 1.82, "DD-r²SCAN": 1.88, "HISS": 2.15, "r²SCAN": 1.38}, "level_above_valence_band_eV": {"HSE06": 0.99, "DD-r²SCAN": 1.01, "HISS": 1.12, "r²SCAN": 0.81}, "distance_between_the_minima_u½Å": {"HSE06": 1.3, "DD-r²SCAN": 1.25, "HISS": 1.33, "r²SCAN": 1.08}, "longest_move_of_an_atom_Å": {"HSE06": 0.06, "DD-r²SCAN": 0.06, "HISS": 0.07, "r²SCAN": 0.05}, "states": [{"charge": -1, "net_spin_μB": 1, "structure_in_HSE06": "One Cu lies on a 4-fold site of B, with 4 As at 2.24 Å.", "relaxation_energy_eV": {"HSE06": 0.11, "DD-r²SCAN": 0.1, "HISS": 0.13, "r²SCAN": 0.07}, "phonon_energy_meV": {"HSE06": 23, "DD-r²SCAN": 24, "HISS": 24, "r²SCAN": 23}, "Huang_Rhys_factor": {"HSE06": 4.7, "DD-r²SCAN": 4.4, "HISS": 5.2, "r²SCAN": 3.0}}, {"charge": -2, "net_spin_μB": 0, "structure_in_HSE06": "One Cu lies on a 4-fold site of B, with 4 As at 2.22 Å.", "relaxation_energy_eV": {"HSE06": 0.11, "DD-r²SCAN": 0.1, "HISS": 0.12, "r²SCAN": 0.08}, "phonon_energy_meV": {"HSE06": 23, "DD-r²SCAN": 24, "HISS": 24, "r²SCAN": 24}, "Huang_Rhys_factor": {"HSE06": 4.7, "DD-r²SCAN": 4.4, "HISS": 5.1, "r²SCAN": 3.3}}], "electron_capture": {"reaction": "Cu_B(-1) + e⁻ → Cu_B(-2)", "centre": "repulsive", "energy_released_eV": {"HSE06": 0.83, "DD-r²SCAN": 0.87, "HISS": 1.03, "r²SCAN": 0.57}, "barrier_on_the_curves_eV": {"HSE06": 1.7, "DD-r²SCAN": 1.95, "HISS": "over 2.5", "r²SCAN": 0.75}, "Marcus's_barrier_eV": {"HSE06": 1.18, "DD-r²SCAN": 1.4, "HISS": 1.61, "r²SCAN": 0.8}, "emitted_light_eV": {"HSE06": 0.72, "DD-r²SCAN": 0.76, "HISS": 0.9, "r²SCAN": 0.49}, "its_width_at_0_K_eV": {"HSE06": 0.12, "DD-r²SCAN": 0.12, "HISS": 0.13, "r²SCAN": 0.11}, "absorbed_light_that_frees_the_carrier_eV": {"HSE06": 0.94, "DD-r²SCAN": 0.97, "HISS": 1.16, "r²SCAN": 0.64}, "doubts_on_the_cross_section": "In HSE06 the capture releases over three times its relaxation energy, where one vibration gives far too little, and other routes usually take over. The coupling is that of one of several orbitals of nearly the same energy, so the carrier's own may differ.", "direct_multiphonon_cross_section_at_300_K_cm²": {"HSE06": "under 1e-24", "DD-r²SCAN": "under 1e-24", "HISS": "under 1e-24", "r²SCAN": 2.3e-24}, "in_HSE06": {"coupling_eV_per_u½Å": 0.0085, "coupling_taken_at": "Cu_B(-2)", "Sommerfeld_factor_at_300_K": 0.016}}, "hole_capture": {"reaction": "Cu_B(-2) + h⁺ → Cu_B(-1)", "centre": "attractive", "energy_released_eV": {"HSE06": 0.99, "DD-r²SCAN": 1.01, "HISS": 1.12, "r²SCAN": 0.81}, "barrier_rests_on_an_extended_curve_in": "HSE06, DD-r²SCAN, HISS and r²SCAN", "barrier_on_the_curves_eV": {"HSE06": 1.82, "DD-r²SCAN": 2.09, "HISS": 2.05, "r²SCAN": "over 2.5"}, "Marcus's_barrier_eV": {"HSE06": 1.77, "DD-r²SCAN": 1.98, "HISS": 1.95, "r²SCAN": 1.8}, "emitted_light_eV": {"HSE06": 0.88, "DD-r²SCAN": 0.91, "HISS": 0.99, "r²SCAN": 0.74}, "its_width_at_0_K_eV": {"HSE06": 0.12, "DD-r²SCAN": 0.12, "HISS": 0.13, "r²SCAN": 0.08}, "absorbed_light_that_frees_the_carrier_eV": {"HSE06": 1.1, "DD-r²SCAN": 1.12, "HISS": 1.24, "r²SCAN": 0.89}, "doubts_on_the_cross_section": "In HSE06 the capture releases over three times its relaxation energy, where one vibration gives far too little, and other routes usually take over. An attractive centre often captures much faster through its hydrogen-like states.", "direct_multiphonon_cross_section_at_300_K_cm²": {"HSE06": "under 1e-24", "DD-r²SCAN": "under 1e-24", "HISS": "under 1e-24", "r²SCAN": "under 1e-24"}, "in_HSE06": {"coupling_eV_per_u½Å": 0.031, "coupling_taken_at": "Cu_B(-1)", "Sommerfeld_factor_at_300_K": 16.0}}, "agreement_between_methods": {"the_level_lies": {"in the gap's upper half": "HSE06, DD-r²SCAN, HISS and r²SCAN"}, "the_lower_barrier_on_the_curves_is": {"the electron's": "HSE06, DD-r²SCAN and r²SCAN", "the hole's": "HISS"}, "the_electron's_capture_is": {"inverted": "HSE06, DD-r²SCAN, HISS and r²SCAN"}, "the_hole's_capture_is": {"inverted": "HSE06, DD-r²SCAN, HISS and r²SCAN"}, "range_of_λ_among_the_hybrids_as_percent_of_its_mean": 20}, "atoms_in_HSE06": {"orbital_that_takes_the_carrier": "By Löwdin's projections at x = 0.5 and one k-point, which can make like atoms differ, it has 17% on Cu1 (mostly d), 15% on As3 (mostly p), 11% on As4 (mostly p), 10% on As2 (mostly p) and 8% on As1 (mostly p), and 8% on the half of the atoms that is furthest from the defect.", "bonds_and_near_distances_that_change_most_Å_from_-1_to_-2": ["As3–Cu1 2.236 → 2.218", "As4–Cu1 2.236 → 2.218", "As2–Cu1 2.236 → 2.218", "B1–As4 2.028 → 2.045", "B2–As3 2.028 → 2.045", "As1–Cu1 2.235 → 2.218"], "columns": "atom | place at x = 0, in Å from the defect's middle | move to x = 1, in Å | moments at x = 0 and 1, in μB | Bader charges likewise", "nearest_atoms": ["Cu1 | 0.00 0.00 0.00 | 0.00 0.00 0.00 | 0.24 0.00 | 0.08 0.01", "As1 | 1.31 -1.31 -1.25 | -0.03 0.03 -0.03 | 0.08 0.00 | -0.22 -0.19", "As2 | -1.31 -1.31 1.25 | 0.03 0.03 0.04 | 0.08 0.00 | -0.21 -0.19", "As3 | -1.31 1.31 -1.24 | 0.03 -0.03 -0.04 | 0.09 0.00 | -0.21 -0.19", "As4 | 1.31 1.32 1.25 | -0.03 -0.03 0.04 | 0.09 0.00 | -0.21 -0.19", "B1 | 2.45 2.45 0.01 | -0.03 -0.03 0.02 | 0.00 0.00 | 0.22 0.22", "B2 | -2.45 2.45 -0.01 | 0.03 -0.03 -0.02 | 0.00 0.00 | 0.22 0.22"]}, "curves_in_HSE06": {"columns": "x | Q in u½Å | the cell's energy in eV above its own minimum, of Cu_B(-1) | of Cu_B(-2). Brackets mark a point that the curve leaves out, as one charge's electrons are changing their state there or before it, and a dash one that wasn't obtained.", "points": ["-4.81 | -6.26 | 2.597 | 3.542", "-3.52 | -4.59 | 1.398 | 2.170", "-2.31 | -3.00 | 0.601 | 1.171", "-1.12 | -1.46 | 0.141 | 0.485", "0.00 | 0.00 | 0.000 | 0.109", "0.25 | 0.33 | 0.007 | 0.061", "0.50 | 0.65 | 0.027 | 0.027", "0.75 | 0.98 | 0.062 | 0.007", "1.00 | 1.30 | 0.109 | 0.000", "2.13 | 2.78 | (0.248) | 0.141", "3.33 | 4.34 | – | 0.602", "4.55 | 5.93 | – | 1.402", "5.83 | 7.59 | – | 2.601"]}, "host_crystal": {"primitive_cell_Å": ["2.3922 -2.3922 0.0000", "-2.3922 0.0000 -2.3922", "2.3922 2.3922 0.0000"], "supercell_matrix": [[-3, 0, 3], [-3, 0, -3], [-3, -6, -3]], "nearest_image_Å": 14.4, "means_over_directions_in_r²SCAN": {"optical_permittivity": 9.33, "static_permittivity": 9.39, "mean_longitudinal_optical_phonon_meV": 87}, "masses_of_one_band_and_valley_in_HSE06": {"electron": {"density_of_states": 0.35, "harmonic_mean": 0.28}, "hole": {"density_of_states": 0.47, "harmonic_mean": 0.22}}}, "run_times": ["HSE06 relaxation and search for lower electronic states in our DFT code, 3 runs (216 atoms): 34 to 97 s each on one H100.", "HSE06 in our DFT code: both charges' relaxations, the points of both curves, and the searches for lower electronic states (216 atoms): 381 s on one H100.", "HSE06 relaxation of the perfect supercell, and band edges in the primitive cell, in our DFT code (216 atoms): 18 s on one H100.", "HSE06 electron–phonon couplings with the band edges in our DFT code (216 atoms): 230 s on one H100.", "DD-r²SCAN in our DFT code: both charges' relaxations, the points of both curves, and the searches for lower electronic states (216 atoms): 460 s on one H100.", "DD-r²SCAN relaxation of the perfect supercell, and band edges in the primitive cell, in our DFT code (216 atoms): 17 s on one H100.", "HISS in our DFT code: both charges' relaxations, the points of both curves, and the searches for lower electronic states (216 atoms): 714 s on one H100.", "HISS relaxation of the perfect supercell, and band edges in the primitive cell, in our DFT code (216 atoms): 22 s on one H100.", "r²SCAN in our DFT code: both charges' relaxations, the points of both curves, and the searches for lower electronic states (216 atoms): 2,029 s on 32 vCPUs (AMD EPYC 9755).", "r²SCAN relaxation of the perfect supercell, and band edges in the primitive cell, in our DFT code (216 atoms): 66 s on 32 vCPUs (AMD EPYC 9755)."]}